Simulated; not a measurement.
{"formula": "Ra4GdIr3O12", "space_group": "R-3m", "property": "electric field gradients and quadrupole couplings", "method": {"name": "r²SCAN", "program": "dft", "known_error": "These runs use the DFT code's usual PAW data, as the ground state did."}, "notes": ["The gradients are for atoms at rest. Vzz is the tensor's principal value of largest size. A coupling is the size of eQVzz/h, for the isotope's tabulated quadrupole moment Q (Stone, IAEA, INDC(NDS)-0833, 2021). A site's number counts its element's sites in the structure's order.", "Spin–orbit coupling is left out, which can move the gradients at and beside Gd and Ir. In our tests it moved some heavy elements' by next to nothing, and Bi's in Bi₂Se₃ by over half.", "The gradient at Gd is less sure than the known error says: in our tests on three metals, Gd's was 0.4 to 1.6 times the measured one.", "We haven't compared a gradient at Ra1 and Ra2 with measurement, so the known error doesn't cover it.", "The gradients are those of the magnetic state, whose order, uneven filling of the orbitals or slight distortion can give a site a gradient or an asymmetry that the structure's symmetry forbids. Where it makes a site's atoms differ, the largest is given. An NQR line leaves out the hyperfine field of that order, which would split it.", "The gradient at Ir depends on how its open d shell is filled, which spin–orbit coupling, left out here, can change. In our tests on four salts of Fe with nearly degenerate d orbitals, the splittings were mostly 1.6 to 3 times too large.", "The remaining notes are on the crystal's structure and ground state.", "Nearly all the compounds of Ra from which the hull is built are copies of like elements' compounds, so a missing competing phase is likelier than usual.", "Without a U, r²SCAN can turn an insulating oxide or halide with moments into a metal.", "The magnetic orders were compared without spin–orbit coupling, which is strong on Ir, and can change which is lowest.", "r²SCAN can give a metal moments that are too large, or that the real one lacks, and can choose the wrong order."], "values": {"sites": {"Ra1": {"Vzz_1e21_V_per_m2": 11.1, "asymmetry": 0.03}, "Ra2": {"Vzz_1e21_V_per_m2": 5.81, "asymmetry": 0.05}, "Gd": {"Vzz_1e21_V_per_m2": 2.06, "asymmetry": 0.01, "isotope": "155Gd", "quadrupole_coupling_size_MHz": 63.2, "highest_NQR_line_MHz": 31.6}, "Ir1": {"Vzz_1e21_V_per_m2": 28.8, "asymmetry": 0.0, "Vzz_axis": "along c", "isotope": "191Ir", "quadrupole_coupling_size_MHz": 569, "highest_NQR_line_MHz": 284}, "Ir2": {"Vzz_1e21_V_per_m2": 10.1, "asymmetry": 0.06, "Vzz_axis": "along c", "isotope": "191Ir", "quadrupole_coupling_size_MHz": 200, "highest_NQR_line_MHz": 100}, "O1": {"Vzz_1e21_V_per_m2": -9.29, "asymmetry": 0.11, "isotope": "17O", "quadrupole_coupling_size_MHz": 5.75, "highest_NQR_line_MHz": 1.72}, "O2": {"Vzz_1e21_V_per_m2": 8.0, "asymmetry": 0.05, "isotope": "17O", "quadrupole_coupling_size_MHz": 4.95, "highest_NQR_line_MHz": 1.48}}}, "structure": {"cell": {"a": 5.996, "c": 29.537}, "sites": [["Ra", "6c", 0, 0, 0.1291], ["Ra", "6c", 0, 0, 0.2864], ["Gd", "3a", 0, 0, 0], ["Ir", "3b", 0, 0, 0.5], ["Ir", "6c", 0, 0, 0.4141], ["O", "18h", 0.1537, 0.8463, 0.4576], ["O", "18h", 0.1556, 0.8444, 0.6231]], "relaxed_in": "r²SCAN", "starting_structure": "a guess, made by putting other elements into another crystal's structure, with its cell estimated from like compounds, by learned potentials and a fit to DFT's volumes"}, "ground_state": {"method": "r²SCAN", "program": "dft", "energy_above_hull_meV_per_atom": 0, "magnetic_order": "antiferromagnetic", "kind_of_order_is_decided_in_this_method": false}, "notes_on_the_results": {"notes": ["The gradient at Ir1 and Ir2 is less sure than the known error says.", "At Ra1, Ra2, Gd, O1 and O2, a coarser mesh of k-points may change the gradient by up to a quarter, or by 0.04 × 10²¹ V/m² where it is small.", "The remaining notes are on the crystal's structure and ground state.", "The crystal's relaxation began in space group C2/m with 20 atoms in the primitive cell, and ended within 0.03 Å of the higher symmetry of space group R-3m.", "The ground state's Fermi level lies about 0.3 eV below a gap of about 0.4 eV, with 4 holes between them for every 40 atoms.", "We don't give the band gap with spin–orbit coupling, which is in doubt."]}, "run_times": {"this_property": ["r²SCAN single point with electric field gradients (40 atoms, 189 k-points, spin-polarised): 8.3 min on 16 vCPUs (Intel Xeon).", "r²SCAN single point with electric field gradients on a coarser k-mesh as a check (40 atoms, 98 k-points, spin-polarised): 1.7 min on 16 vCPUs (Intel Xeon).", "Together these used 2.7 vCPU-hours."]}}